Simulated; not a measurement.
{"formula": "Sb2Se3", "space_group": "Pnma", "property": "relaxed structure and ground state", "method": {"name": "revPBE", "program": "dft", "in_general": "The crystal is relaxed with density functional theory in a plane-wave PAW code, using revPBE, a GGA functional, with spin. DFT starts from a learned potential's guess (PET-MAD or PET-OMat) where that lies near the starting structure, and from the starting structure too where the guess goes far. A few collinear magnetic orders are tried wherever a moment survives, and the relaxation keeps the starting symmetry unless such an order lowers it. All this is at 0 K, for perfectly ordered crystals, without zero-point energy, spin–orbit coupling, a Hubbard U or long-range dispersion forces."}, "caution": "Some of these results are doubtful; see the notes after them.", "values": {"volume_Å3_per_atom": 41.1, "density_g_per_cm3": 3.88, "formation_energy_eV_per_atom": -0.241, "band_gap_eV": 0.84, "least_direct_gap_eV": 1.04, "magnetic_order": "none"}, "structure": {"cell": {"a": 18.098, "b": 4.064, "c": 11.178}, "sites": [["Sb", "4c", 0.0354, 0.25, 0.1555], ["Sb", "4c", 0.4027, 0.25, 0.9595], ["Se", "4c", 0.0312, 0.25, 0.6425], ["Se", "4c", 0.1542, 0.25, 0.312], ["Se", "4c", 0.4017, 0.25, 0.5291]], "relaxed_in": "revPBE", "starting_structure": "a measured one from the Crystallography Open Database", "before_relaxation": {"space_group": "Pnma", "cell": {"a": 11.68, "b": 3.98, "c": 11.58}, "sites": [["Sb", "4c", 0.0305, 0.25, 0.172], ["Sb", "4c", 0.3522, 0.25, 0.9603], ["Se", "4c", 0.0534, 0.25, 0.6268], ["Se", "4c", 0.2132, 0.25, 0.3065], ["Se", "4c", 0.3698, 0.25, 0.5566]]}}, "measured": ["The calculation began from the structure of COD 1537807 (Zeitschrift für anorganische und allgemeine Chemie 263, 280, 1953)."], "notes_on_the_results": {"notes": ["Relaxed Sb₂Se₃: space group Pnma, 20 atoms in the primitive cell, 41.10 Å³ per atom, 3.88 g/cm³", "Neighbours: Sb1 has 6 Se (3 at 2.72 to 2.77 and 3 at 3.18 to 3.27 Å). Sb2 has 5 Se (1 at 2.59, 2 at 2.81 and 2 at 3.12 Å). Se1 has 5 Sb (1 at 2.59, 2 at 3.12 and 2 at 3.27 Å). Se2 has 3 Sb (1 at 2.77 and 2 at 2.81 Å). Se3 has 3 Sb (2 at 2.72 and 1 at 3.18 Å, the nearest two 96° apart).", "The strongest bonds, judged by their lengths, form chains, and the shortest contact between those is Sb–Se at 3.18 Å.", "DFT ends in this structure from a learned potential's guess, which lay near the starting structure.", "Formation energy: −0.241 eV per atom, from rhombohedral Sb (space group R-3m) and trigonal Se (space group P3_121).", "Magnetism: no moments survive from a start with parallel spins.", "Band gap (revPBE): 0.84 eV, indirect, from a point near k = (0, 0.08, 0.02) to the zone-boundary point k = (0, 0, 0.5). At their nearest, the two edges' k-points lie 0.30 Å⁻¹ apart. The least direct gap is 1.04 eV, at a point near k = (0, 0, 0.39). Here k is in the reciprocal axes of the conventional cell."], "on_the_method": {"caveats": ["Its layers, chains or molecules are all but unbound in this functional, so its volume probably depends on where the relaxation stopped."]}}, "run_times": {"this_calculation": ["revPBE single point (20 atoms, 20 k-points, spin-polarised): 62 s on 4 vCPUs (Intel Xeon).", "revPBE relaxation (20 atoms, 20 k-points, 29 steps): 21 min on 4 vCPUs (Intel Xeon).", "revPBE relaxation, 2 runs (20 atoms, 2 steps): 30 s (48 k-points) and 40 s (24 k-points) on 16 vCPUs (Intel Xeon).", "revPBE single point with band energies, 3 runs (20 atoms, 36 k-points): from 18 s (bands at 24 k-points) to 35 s (bands at 71 k-points) on 16 vCPUs, summing to 76 s.", "Together these used 2.1 vCPU-hours."]}}